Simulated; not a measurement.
{"formula": "KNa2Np3S6", "space_group": "C2/m", "property": "a calculation that gave no result", "of": {"calculation": "relaxation and ground state"}, "method": {"name": "r²SCAN", "program": "dft"}, "structure": {"left_out_as_possibly_compressed": true, "relaxed_in": null, "starting_structure": "a calculated one from the Alexandria database"}, "notes_on_the_results": {"notes": ["The electrons settled in another state when the bands were calculated."]}, "run_times": {"relaxation_and_ground_state": ["The learned potential PET-OMat, first guess at the structure, which DFT may not use (12 atoms): 8 s on 4 vCPUs (AMD EPYC).", "r²SCAN single point (12 atoms, 36 k-points, spin-polarised): 3.4 min on 4 vCPUs (Intel Xeon).", "r²SCAN single point, 18 runs (spin-polarised): from 45 s (12 atoms, 80 k-points, light settings) to 31 min (24 atoms, 80 k-points) on 16 vCPUs, summing to 88 min.", "r²SCAN relaxation, with its SCF unconverged, 6 runs (spin-polarised): from 2.2 min (12 atoms, 135 k-points) to 9.8 min (24 atoms, 80 k-points) on 16 vCPUs (Intel Xeon), summing to 24 min.", "r²SCAN relaxation, 4 runs (spin-polarised): from 13 min (12 atoms, 135 k-points, 4 steps) to 24 min (24 atoms, 18 k-points, 6 steps) on 16 vCPUs (Intel Xeon), summing to 73 min.", "r²SCAN relaxation, 2 runs (24 atoms, spin-polarised): 11 min (36 k-points, 2 steps) and 43 min (80 k-points, 4 steps) on 32 vCPUs (Intel Xeon).", "r²SCAN single point with band energies, 4 runs (24 atoms, 80 k-points, bands at 98 k-points, spin-polarised): 8.9 to 19 min each on 16 vCPUs, summing to 55 min.", "r²SCAN single point with band energies (24 atoms, 80 k-points, bands at 98 k-points, spin-polarised): 17 min on 32 vCPUs (Intel Xeon).", "Together these used 102 vCPU-hours."]}}